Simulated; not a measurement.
{"formula": "Ga2SbAs", "space_group": "P-4m2", "property": "surface energy and band edges", "of": {"face": "(0 0 1)", "terminations": ["Ga, with As at 1.37 Å beneath it as cut", "Sb, with Ga at 1.57 Å beneath it as cut"]}, "method": {"name": "r²SCAN+rVV10 on a slab", "program": "dft"}, "notes": ["The cut breaks 11.6 Ga–Sb (2.61 Å) bonds per nm², for the two new faces together.", "The slab's two sides differ, so its energy and stress are their means, and any pair of numbers is in the order of the terminations.", "The slab is bare and stoichiometric. A learned potential (PET-OMat) chose its cut.", "The values leave out spin–orbit coupling.", "The remaining notes are on the crystal's structure and ground state.", "The ground state's two gaps alone don't show whether spin–orbit coupling has inverted the bands.", "With spin–orbit coupling a gap in r²SCAN+rVV10 is usually too narrow, unless the bands are inverted, so it needn't be nearer the real one than the gap without."], "caution": "Some of these results are doubtful; see the notes after them.", "values": {"mean_surface_energy_J_per_m2": null, "ionisation_energy_eV": null, "electron_affinity_eV": null}, "structure": {"cell": {"a": 4.157, "c": 5.88}, "sites": [["Ga", "2g", 0, 0.5, 0.2672], ["Sb", "1a", 0, 0, 0], ["As", "1c", 0.5, 0.5, 0.5]], "relaxed_in": "r²SCAN+rVV10", "starting_structure": "an ordered model of a disordered alloy, made by putting other elements into a structure from the Materials Project or the Crystallography Open Database and relaxing it with the learned potential PET-OMat", "slab": {"atoms": 32, "thickness_A": 23.5, "surface_cell": {"a": 4.16, "b": 8.31, "gamma": 90.0}}}, "ground_state": {"method": "r²SCAN+rVV10", "program": "dft", "energy_above_hull_meV_per_atom": 35, "magnetic_order": "none"}, "notes_on_the_results": {"notes": ["As cut, the slab seems to have an electric field inside, from a polar cut or from charge that passes between its sides, and it wasn't relaxed. Another termination of this face needn't have one. Such a field tilts a slab's levels, and makes its energy depend on its thickness. So its figures are unreliable, and none is given as a value.", "The remaining notes are on the crystal's structure and ground state.", "In r²SCAN+rVV10, a gap as narrow as this crystal's is often half the real one, or less."], "on_the_method": {"known_error": "None applies, since it gives no value."}}, "run_times": {"this_property": ["The learned potential PET-OMat, first guess at the structure, which DFT may not use (4 atoms): 12 s on 4 vCPUs (AMD EPYC).", "The learned potential PET-OMat, screening and relaxations of candidate slabs, 3 runs (at most 128 atoms): from 38 s (1 face) to 2.8 min (12 faces) on 16 vCPUs, summing to 4.0 min.", "r²SCAN+rVV10 relaxation in a fixed cell, 6 runs (cell with vacuum): from 11 s (16 atoms, 24 k-points, 4 steps) to 37 s (40 atoms, 12 k-points, 4 steps) on 16 vCPUs (AMD EPYC), summing to 2.5 min.", "r²SCAN+rVV10 single point, 13 runs: from 8 s (8 atoms, 1,200 k-points) to 58 s (32 atoms, 100 k-points, cell with vacuum) on 16 vCPUs (AMD EPYC), summing to 5.1 min.", "r²SCAN+rVV10 single point, 7 runs: from 8 s (4 atoms, 315 k-points) to 25 s (28 atoms, 6 k-points, cell with vacuum) on 4 vCPUs (AMD EPYC), summing to 1.8 min.", "r²SCAN+rVV10 single point with band energies, 3 runs (cell with vacuum): from 36 s (32 atoms, 25 k-points, bands at 24 k-points) to 69 s (40 atoms, 20 k-points, bands at 22 k-points) on 16 vCPUs (AMD EPYC), summing to 2.6 min.", "r²SCAN+rVV10 single point with band energies (4 atoms, 245 k-points, bands at 1 k-point): 6 s on 4 vCPUs (AMD EPYC).", "HSE06 single point with band energies (4 atoms, 245 k-points, bands at 3 k-points): 19 s on 16 vCPUs (AMD EPYC).", "HSE06 single point, 3 runs (cell with vacuum): from 2.4 min (16 atoms, 12 k-points) to 13 min (28 atoms, 6 k-points) on 16 vCPUs (AMD EPYC), summing to 21 min.", "Together these used 9.7 vCPU-hours.", "These runs were for 4 cuts of its faces together."]}}